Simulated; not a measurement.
{"formula": "C6H5N2NaO6", "space_group": "C2", "property": "band gap under pressure", "method": {"name": "r²SCAN+rVV10, from cells of slightly less and more volume with the shape and atoms relaxed, at 0 K", "program": "dft", "known_error": "In our tests of r²SCAN on nine mostly stiff crystals without moments, the gap's dE/d ln V was on average 1.0 eV from the measured one and its dE/dP 7 meV per GPa, though a soft crystal's error per GPa can be many times that."}, "notes": ["Its molecules, chains or layers are only weakly bound to one another, so the modulus, and any slope per GPa, is rough.", "The remaining notes are on the crystal's structure and ground state.", "The gap in r²SCAN+rVV10 is typically 20 to 30% too narrow, by our tests."], "values": {"gap_slope_with_pressure_meV_per_GPa": -73.8, "gap_slope_with_log_volume_eV": 1.63, "least_direct_gap_slope_with_log_volume_eV": 1.35, "hydrostatic_bulk_modulus_GPa": 22.0}, "structure": {"cell": {"a": 19.81, "b": 11.339, "c": 3.466, "beta": 94.36}, "sites": [["Na", "2a", 0, -0.0006, 0], ["Na", "2a", 0, 0.4106, 0], ["C", "4c", 0.137, 0.011, 0.6155], ["C", "4c", 0.1598, 0.8918, 0.5487], ["C", "4c", 0.1883, 0.087, 0.7947], ["C", "4c", 0.2265, 0.8572, 0.6204], ["C", "4c", 0.2264, 0.4386, 0.2339], ["C", "4c", 0.2458, 0.5533, 0.1346], ["O", "2b", 0, 0.2633, 0.5], ["O", "2b", 0, 0.554, 0.5], ["O", "4c", 0.0604, 0.8281, 0.2259], ["O", "4c", 0.0769, 0.0466, 0.5423], ["O", "4c", 0.1174, 0.4711, 0.9909], ["O", "4c", 0.1251, 0.6988, 0.5263], ["O", "4c", 0.1395, 0.3082, 0.3037], ["N", "4c", 0.1123, 0.8015, 0.4244], ["N", "4c", 0.1572, 0.404, 0.1733], ["H", "4c", 0.0391, 0.6057, 0.5028], ["H", "4c", 0.0388, 0.2107, 0.5058], ["H", "4c", 0.1717, 0.1743, 0.8698], ["H", "4c", 0.2076, 0.6124, 0.0043], ["H", "4c", 0.2415, 0.7676, 0.5604]], "relaxed_in": "r²SCAN+rVV10", "starting_structure": "a measured one from the Crystallography Open Database"}, "ground_state": {"method": "r²SCAN+rVV10", "program": "dft", "energy_above_hull_meV_per_atom": 485, "band_gap_eV": 1.83, "magnetic_order": "none"}, "notes_on_the_results": {"notes": ["With 2% less and more volume (steps of 0.02 in ln V), and the shape and atoms relaxed, the pressure changes by +0.47 and −0.41 GPa, which is a bulk modulus of 22.0 GPa. Each 1% of volume changes a by 0.13%, b by 0.36% and c by 0.53%, and the angles too.", "The r²SCAN+rVV10 gap changes by −34 meV when squeezed and by +31 meV when stretched, so dE/d ln V is 1.63 eV and dE/dP is −73.8 meV per GPa.", "The least direct gap changes by −28 meV when squeezed and by +26 meV when stretched, so its dE/d ln V is 1.35 eV and its dE/dP is −61.5 meV per GPa."]}, "run_times": {"this_property": ["r²SCAN+rVV10 relaxation in a fixed cell, 7 runs (40 atoms, 112 k-points): from 25 s (1 step) to 67 s (7 steps) on 16 vCPUs (AMD EPYC), summing to 5.8 min.", "r²SCAN+rVV10 single point with band energies, 3 runs (40 atoms, 24 k-points, bands at 37 k-points): 13 to 14 s each on 16 vCPUs (AMD EPYC), summing to 41 s.", "Together these used 1.7 vCPU-hours."]}}